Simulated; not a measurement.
{"formula": "La2Bi2Ti3O12", "space_group": "I4/mmm", "property": "Seebeck coefficient against doping and temperature", "of": {"carriers": "holes"}, "method": {"name": "Boltzmann equation at a constant relaxation time, on HSE06's bands with spin–orbit coupling, as our own script fitted them to its levels and r²SCAN's", "program": "The DFT code and BoltzTraP2 26.3.1", "known_error": "In our only tests with gaps over 1 eV in r²SCAN, on three oxides and TiCoSb, whose gaps reach 2.2 eV, it fell short of all 14 measured coefficients, typically by a third."}, "notes": ["BoltzTraP2 interpolated the bands from 132 k-points that symmetry leaves distinct, and misses further points near the edges by about 2 meV.", "Each mass is that of one parabolic band with as many holes and the same conductivity or Seebeck coefficient.", "While one sign of carrier conducts, the coefficient depends on how the relaxation time changes with energy, and not on its length. The second set of values has scattering in proportion to the density of states, which in doped crystals missed measurements by more, nearly always falling short, and sometimes had the wrong sign.", "Doping only moves the Fermi level in the static crystal's bands, which is crude at 10²¹ per cm³. Phonon drag and polarons are left out, and whether the crystal can be so doped or so heated isn't calculated."], "caution": "Some of these results are doubtful; see the notes after them.", "values": {"net_doping_per_cm3": [1e+18, 1e+19, 1e+20, 1e+21], "seebeck_coefficient_microvolt_per_K": {"300 K": [651, 453, 263, 126], "600 K": [776, 578, 382, 201], "900 K": [827, 629, 431, 238]}, "seebeck_coefficient_with_scattering_by_density_of_states_microvolt_per_K": {"300 K": [586, 388, 192, 46], "600 K": [691, 493, 297, 131], "900 K": [762, 564, 368, 186]}, "seebeck_coefficient_by_axis_microvolt_per_K": {"a": {"300 K": [651, 453, 263, 126], "600 K": [776, 578, 382, 201], "900 K": [827, 629, 431, 238]}, "c": {"300 K": [653, 456, 265, 133], "600 K": [777, 580, 384, 202], "900 K": [850, 653, 456, 267]}}, "conductivity_over_relaxation_time_1e18_per_ohm_m_s": {"300 K": [0.015, 0.15, 1.5, 13], "600 K": [0.013, 0.13, 1.3, 12], "900 K": [0.011, 0.11, 1.1, 11]}, "conductivity_over_relaxation_time_by_axis_1e18_per_ohm_m_s": {"a": {"300 K": [0.022, 0.22, 2.2, 20], "600 K": [0.019, 0.19, 1.9, 18], "900 K": [0.017, 0.17, 1.7, 16]}, "c": {"300 K": [0.00036, 0.0036, 0.036, 0.33], "600 K": [0.00031, 0.0031, 0.031, 0.3], "900 K": [0.00029, 0.0029, 0.029, 0.28]}}, "fermi_level_below_the_valence_band_top_eV": {"300 K": [-0.13, -0.07, -0.01, 0.08], "600 K": [-0.33, -0.21, -0.09, 0.05], "900 K": [-0.56, -0.38, -0.2, 0.0]}, "conductivity_mass_in_electron_masses": {"300 K": [1.9, 1.9, 1.9, 2.1], "600 K": [2.2, 2.2, 2.2, 2.4], "900 K": [2.5, 2.5, 2.5, 2.6]}, "seebeck_mass_in_electron_masses": {"300 K": [3.4, 3.4, 3.5, 4.8], "600 K": [4.5, 4.5, 4.5, 4.9], "900 K": [4.4, 4.4, 4.4, 4.4]}, "highest_power_factor_over_relaxation_time_1e10_W_per_m_K2_s": {"300 K": 21, "600 K": 48, "900 K": 61}, "doping_at_that_power_factor_per_cm3": {"300 K": 1e+21, "600 K": 1e+21, "900 K": 1e+21}, "seebeck_coefficient_at_that_power_factor_microvolt_per_K": {"300 K": 126, "600 K": 201, "900 K": 238}, "gap_of_these_bands_eV": 3.59}, "structure": {"cell": {"a": 3.824, "c": 32.897}, "sites": [["La", "4e", 0, 0, 0.4342], ["Bi", "4e", 0, 0, 0.2883], ["Ti", "2a", 0, 0, 0], ["Ti", "4e", 0, 0, 0.1293], ["O", "4c", 0, 0.5, 0], ["O", "4d", 0, 0.5, 0.25], ["O", "4e", 0, 0, 0.0588], ["O", "4e", 0, 0, 0.183], ["O", "8g", 0, 0.5, 0.1164]], "relaxed_in": "r²SCAN", "starting_structure": "a calculated one from the Materials Project"}, "ground_state": {"method": "r²SCAN", "program": "dft", "energy_above_hull_meV_per_atom": 2, "magnetic_order": "none"}, "notes_on_the_results": {"notes": ["The bands are r²SCAN's, corrected by a fit to HSE06's own levels at 48 k-points. Near the edges the fit misses a point that is left out of it by about 20 meV, on average.", "The bands have a gap of 3.59 eV, against a gap of 2.59 eV in r²SCAN with spin–orbit coupling. HSE06 places f bands only roughly, so these results would be unreliable if the narrow f bands of La lay near a band edge, which this calculation doesn't tell.", "Within 0.3 eV of their top, the valence bands have maxima at the zone-boundary point k = (0.5, 0, 0.5) (2 valleys), at the zone-boundary point k = (0.5, 0.5, 0.5) (one valley, 0.06 eV lower), at the zone-boundary point k = (0.5, 0, 0.5) (2 valleys, 0.06 eV lower), at the zone-boundary point k = (0.5, 0.5, 0) (one valley, 0.12 eV lower) and further off at other points. Here k is in the reciprocal axes of the conventional cell. Near the conduction band's bottom the fit misses one of HSE06's own levels by 86 meV. Valleys with a barrier of under 15 meV between them count as one.", "The values without an axis are for grains of all orientations side by side. It can conduct under 5% as well along c as it does at best, so the coefficient there is of little use.", "The highest power factor is sought among the dopings of 10¹⁷ to 10²¹ per cm³ that give the coefficient the carriers' own sign, and leave the Fermi level within 0.5 eV of the gap. At 300, 600 and 900 K it is still rising at one of those limits.", "The remaining notes are on the crystal's structure and ground state.", "Without spin–orbit coupling, a wide gap in r²SCAN of an oxide of Bi is typically within about 10% of the measured edge of absorption."]}, "run_times": {"this_property": ["r²SCAN+SOC single point with band energies, 6 runs (19 atoms, 49 k-points): from 9 s (bands at 8 k-points) to 21 s (bands at 54 k-points) on 16 vCPUs, summing to 96 s.", "Gaussian-process model of a hybrid's correction to the bands, 4 runs: 2 s each on 4 vCPUs (AMD EPYC), summing to 8 s.", "HSE06+SOC single point with band energies, 6 runs (19 atoms, 25 k-points, light settings): from 71 s to 2.1 min (both of those: bands at 6 k-points) on 32 vCPUs (Intel Xeon), summing to 9.6 min.", "BoltzTraP2, band interpolation and Boltzmann transport (19 atoms, 17 bands, 132 irreducible k-points): 6 s on 4 vCPUs (AMD EPYC).", "BoltzTraP2, band interpolation and search for valleys (19 atoms, 17 bands, 132 irreducible k-points): 4 s on 4 vCPUs (AMD EPYC).", "Together these used 5.6 vCPU-hours."]}}